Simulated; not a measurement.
{"formula": "HfZr3C4", "space_group": "Pm-3m", "property": "orbital make-up of the electronic states", "method": {"name": "r²SCAN, with Löwdin's projections of the states", "program": "our DFT code", "known_error": "In our tests on 61 crystals, our DFT code and VASP agreed within 0.05 eV on a centre and 1 point on a share nine times in ten, but another choice of orbitals often changes a share by 10 to 60% of itself, and typically moves a centre by 0.1 eV, or by 0.3 for an early metal's d and 0.7 for a metal's p."}, "notes": ["Our DFT code projects the states on free atoms' orbitals, made orthogonal by Löwdin's method, and our own script averages over energy, so counts and shares are approximate.", "A shell's centre is the mean energy of the middle 80% of its filled states, over all its element's atoms, and its marks are the means around their 10% and 90% points. Its count includes its share of the bonds, so a formally empty shell has one too.", "Energies are from the Fermi level, and states are counted down to −17 eV. A shell may have gaps between its marks, so its centre is a mean and needn't be a level. Weight in a distant band can pull a mark far out, and the centre too.", "Densities of states are of both spins, and are converged to about 5%, except beside narrow peaks and in dips. Those at the Fermi level are averaged over about 0.1 eV, so beside a steep edge they take in its tail.", "The rest of the states lies in shells that aren't named, such as most elements' outer s, or in no orbital, as between the atoms. Most metals' empty p shells aren't projected on, so their neighbours' counts and shares take in part of that weight.", "These states are calculated without spin–orbit coupling, which would split Hf 5d."], "values": {"filled_shells": {"Hf 5d": {"electrons_per_atom": 2.7, "centre_eV": null, "lower_mark_eV": null, "upper_mark_eV": -1.5}, "Zr 4d": {"electrons_per_atom": 2.7, "centre_eV": null, "lower_mark_eV": null, "upper_mark_eV": -1.4}, "C 2p": {"electrons_per_atom": 3.3, "centre_eV": -2.63, "lower_mark_eV": -4.3, "upper_mark_eV": -1.2}}, "states_at_the_fermi_level_per_eV_per_atom": 0.12, "mean_states_per_eV_per_atom_in_ranges_from_the_fermi_level": {"−1.5 to 0 eV": 0.25, "−0.3 to 0 eV": 0.1, "0 to 0.3 eV": 0.12, "0 to 1.5 eV": 0.18}, "shares_at_the_fermi_level_percent": {"C 2p": 65, "Zr 4d": 24, "Hf 5d": 8, "the rest": 4}, "states_at_the_fermi_level_per_eV_per_atom_of_its_element": {"Hf 5d": 0.073, "Zr 4d": 0.078, "C 2p": 0.16}}, "structure": {"cell": {"a": 4.694}, "sites": [["Hf", "1a", 0, 0, 0], ["Zr", "3c", 0, 0.5, 0.5], ["C", "1b", 0.5, 0.5, 0.5], ["C", "3d", 0.5, 0, 0]], "relaxed_in": "r²SCAN", "starting_structure": "a calculated one from the Alexandria database"}, "ground_state": {"method": "r²SCAN", "program": "our DFT code", "energy_above_hull_meV_per_atom": 4, "magnetic_order": "none"}, "notes_on_the_results": {"notes": ["Part of Hf 5d lies far down, among the s bands, which pull its lower mark down to −10.0 eV, and can pull its centre too, which comes out at −3.47 eV, so neither is given as a value.", "Part of Zr 4d lies far down, among the s bands, which pull its lower mark down to −9.4 eV, and can pull its centre too, which comes out at −3.31 eV, so neither is given as a value.", "Within 1.5 eV of the Fermi level the density of states, per eV and atom and averaged over about 0.1 eV, is highest (0.48) at the lower end of that range. Within 1.5 eV of the Fermi level it is lowest (0.100) at −0.15 eV."]}, "run_times": {"this_property": ["Our DFT code, r²SCAN single point with density of states (8 atoms, 8×8×8 k-mesh, 14×14×14 k-mesh for the density of states): 14 s on 4 vCPUs (AMD EPYC)."]}}